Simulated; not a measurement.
{"formula": "C12H22N6O10", "space_group": "P-1", "property": "band gap under pressure", "method": {"name": "r²SCAN+rVV10, from cells of slightly less and more volume with the shape and atoms relaxed, at 0 K", "program": "dft", "known_error": "In our tests of r²SCAN on nine mostly stiff crystals without moments, the gap's dE/d ln V was on average 1.0 eV from the measured one and its dE/dP 7 meV per GPa, though a soft crystal's error per GPa can be many times that."}, "notes": ["Its molecules, chains or layers are only weakly bound to one another, so the modulus, and any slope per GPa, is rough.", "The remaining notes are on the crystal's structure and ground state.", "In a crystal of molecules, the gap in r²SCAN+rVV10 was typically 35 to 45% narrower than by G₀W₀ in our tests."], "caution": "Some of these results are doubtful; see the notes after them.", "structure": {"cell": {"a": 6.081, "b": 7.124, "c": 10.116, "alpha": 97.91, "beta": 96.54, "gamma": 90.49}, "sites": [["C", "2i", 0.0352, 0.1141, 0.1306], ["C", "2i", 0.1932, 0.966, 0.9299], ["C", "2i", 0.2553, 0.6706, 0.4811], ["C", "2i", 0.3841, 0.2465, 0.6287], ["C", "2i", 0.427, 0.6737, 0.2929], ["C", "2i", 0.444, 0.7496, 0.5601], ["H", "2i", 0.02, 0.6005, 0.2159], ["H", "2i", 0.0201, 0.2548, 0.1866], ["H", "2i", 0.0826, 0.3257, 0.9188], ["H", "2i", 0.1082, 0.6406, 0.5268], ["H", "2i", 0.1459, 0.0965, 0.4051], ["H", "2i", 0.2379, 0.2105, 0.6728], ["H", "2i", 0.2841, 1.0068, 0.8507], ["H", "2i", 0.2805, 0.5819, 0.8797], ["H", "2i", 0.323, 0.1943, 0.0632], ["H", "2i", 0.419, 0.6462, 0.1843], ["H", "2i", 0.4497, 0.78, 0.6686], ["O", "2i", 0.0221, 0.0278, 0.3425], ["O", "2i", 0.0967, 0.4227, 0.8608], ["O", "2i", 0.1357, 0.9936, 0.2225], ["O", "2i", 0.3192, 0.8242, 0.9922], ["O", "2i", 0.3899, 0.6901, 0.8843], ["N", "2i", 0.1754, 0.1266, 0.0284], ["N", "2i", 0.2467, 0.632, 0.3478], ["N", "2i", 0.3759, 0.209, 0.4954]], "relaxed_in": "r²SCAN+rVV10", "starting_structure": "a measured one from the Crystallography Open Database"}, "values": {"gap_slope_with_pressure_meV_per_GPa": 0.4, "gap_slope_with_log_volume_eV": 0.0, "least_direct_gap_slope_with_log_volume_eV": -0.11, "hydrostatic_bulk_modulus_GPa": 13.1}, "ground_state": {"method": "r²SCAN+rVV10", "program": "dft", "energy_above_hull_meV_per_atom": 449, "band_gap_eV": 2.88, "magnetic_order": "none"}, "notes_on_the_results": {"notes": ["With 2% less and more volume (steps of 0.02 in ln V), and the shape and atoms relaxed, the pressure changes by +0.28 and −0.25 GPa, which is a bulk modulus of 13.1 GPa. Each 1% of volume changes a by 0.24%, b by 0.22% and c by 0.60%, and the angles too.", "The r²SCAN+rVV10 gap changes by +1 meV when squeezed and by 0 meV when stretched, so dE/d ln V is 0.00 eV and dE/dP is 0.4 meV per GPa.", "The least direct gap changes by +4 meV when squeezed and by 0 meV when stretched, so its dE/d ln V is −0.11 eV and its dE/dP is 8.0 meV per GPa. The two sides differ, so that slope is rough.", "A slope of under 1 eV in the volume is within the method's error, so even its sign is unsure.", "The remaining notes are on the crystal's structure and ground state.", "Its volume ends 6% smaller than in the measured structure from which it began. The calculation leaves out thermal and zero-point expansion."]}, "run_times": {"this_property": ["r²SCAN+rVV10 relaxation in a fixed cell, 11 runs (50 atoms, 96 k-points): from 30 s (1 step) to 2.0 min (9 steps) on 16 vCPUs, summing to 12 min.", "r²SCAN+rVV10 single point with band energies, 3 runs (50 atoms, 24 k-points): from 12 s (bands at 52 k-points) to 17 s (bands at 53 k-points) on 16 vCPUs (Intel Xeon), summing to 46 s.", "Together these used 3.4 vCPU-hours."]}}